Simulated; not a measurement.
{"formula": "Li(H2SO4)3(HSO4)", "space_group": "P1", "property": "effective masses", "method": {"name": "r²SCAN+rVV10 without spin–orbit coupling or phonons, as the bare bands' conductivity masses, averaged over each edge's carriers at 300 K", "program": "The DFT code and BoltzTraP2 26.3.1", "known_error": "We have no test on bands as narrow as its holes', whose masses depend strongly on the functional, and whose real carriers often hop as small polarons, while in our tests the electrons' masses of 12 semiconductors were 8% off HSE06's."}, "notes": ["A carrier's mass is the harmonic mean over directions.", "The distance to the next band is the least at one k-point, among the states within 0.1 eV of the edge.", "A density-of-states mass gives the effective density of states at 300 K, and can lie under the conductivity mass where a band isn't parabolic.", "Values are capped at 50 mₑ. A heavier mass is only rough, and the interpolation's noise can make it far too light.", "Coordinates of k are in the reciprocal axes of the conventional cell.", "The remaining notes are on the crystal's structure and ground state.", "The gap in r²SCAN+rVV10 is typically 20 to 30% too narrow, by our tests."], "structure": {"cell": {"a": 4.848, "b": 7.224, "c": 8.19, "alpha": 82.64, "beta": 85.77, "gamma": 80.9}, "sites": [["Li", "1a", -0.0006, -0.0024, -0.0063], ["H", "1a", 0.1095, 0.4779, 0.8189], ["H", "1a", 0.3135, 0.5705, 0.3283], ["H", "1a", 0.398, 0.9192, 0.7199], ["H", "1a", 0.5936, 0.0819, 0.2541], ["H", "1a", 0.6771, 0.4158, 0.6412], ["H", "1a", 0.8854, 0.5108, 0.1603], ["H", "1a", 0.985, 0.9802, 0.4895], ["S", "1a", 0.1887, 0.2212, 0.313], ["S", "1a", 0.4583, 0.2591, 0.8271], ["S", "1a", 0.5382, 0.7315, 0.1479], ["S", "1a", 0.7999, 0.7714, 0.6667], ["O", "1a", 0.1015, 0.1377, 0.4783], ["O", "1a", 0.101, 0.1317, 0.1823], ["O", "1a", 0.104, 0.4276, 0.2972], ["O", "1a", 0.2684, 0.4286, 0.8918], ["O", "1a", 0.303, 0.7709, 0.047], ["O", "1a", 0.2971, 0.1089, 0.819], ["O", "1a", 0.4498, 0.6627, 0.328], ["O", "1a", 0.5146, 0.1991, 0.303], ["O", "1a", 0.4766, 0.8006, 0.6712], ["O", "1a", 0.5405, 0.325, 0.6451], ["O", "1a", 0.6974, 0.882, 0.1593], ["O", "1a", 0.6964, 0.2216, 0.9253], ["O", "1a", 0.7311, 0.5636, 0.0832], ["O", "1a", 0.8812, 0.5669, 0.6802], ["O", "1a", 0.8937, 0.8506, 0.4962], ["O", "1a", 0.8929, 0.8652, 0.7918]], "relaxed_in": "r²SCAN+rVV10", "starting_structure": "a calculated one from the Materials Project"}, "values": {"electron_mass_mₑ": 0.58, "electron_masses_by_direction_mₑ": {"at 13° from the normal to the ac plane": 0.55, "at 21° from a": 0.58, "at 17° from c": 0.61}, "electron_mass_within_layers_mₑ": 0.6, "electron_density_of_states_mass_mₑ": 0.57, "effective_density_of_conduction_states_at_300_K_per_cm3": 1.1e+19, "conduction_bottom_at": "Γ", "distance_to_the_next_conduction_band_eV": 1.56, "hole_mass_mₑ": 35, "hole_masses_by_direction_mₑ": {"at 3° from [1−10]": 19, "at 3° from c": "over 50", "at 25° from [110]": "over 50"}, "hole_mass_within_layers_mₑ": 48, "hole_density_of_states_mass_mₑ": 18, "effective_density_of_valence_states_at_300_K_per_cm3": 2e+21, "valence_top_at": "near k = (−0.09, 0.4, 0.06)", "distance_to_the_next_valence_band_eV": 0.01}, "ground_state": {"method": "r²SCAN+rVV10", "program": "dft", "energy_above_hull_meV_per_atom": 0, "magnetic_order": "none"}, "notes_on_the_results": {"notes": ["Holes, whose edge lies at a point near k = (−0.09, 0.4, 0.06): 18.6 mₑ at 3° from [1−10], 51 at 3° from c and 75 at 25° from [110], with a harmonic mean of 34.7. Within the layers the mass runs from 45.8 mₑ at 4° from a to 51 along c, with a harmonic mean of 48.5, or 47.8 with the heavier counted as 50. Their density-of-states mass, with all bands and valleys, is 18.3 mₑ. At the edge's own wavevector, the next band lies 0.17 eV lower. Among the states within 0.1 eV of the edge, that vertical distance falls to about 0.01 eV."]}, "run_times": {"this_property": ["r²SCAN+rVV10 single point with band energies, 6 runs (28 atoms, 40 k-points): from 7 s (bands at 1 k-point) to 42 s (bands at 320 k-points) on 16 vCPUs (Intel Xeon), summing to 2.8 min.", "BoltzTraP2, band interpolation and Boltzmann transport (28 atoms, 5 bands, 384 irreducible k-points): 8 s on 4 vCPUs (AMD EPYC).", "Together these used 46 vCPU-minutes."]}}